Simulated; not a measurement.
{"formula": "CaPd9Bi2", "space_group": "P4/mmm", "property": "electric field gradients and quadrupole couplings", "method": {"name": "r²SCAN", "program": "our DFT code", "known_error": "In our tests on 74 crystals, 83 quadrupole couplings of various elements lay typically 10% from the measured ones, and within 25% four times in five, though small ones can be far off."}, "notes": ["The gradients are for atoms at rest. Vzz is the tensor's principal value of largest size. A coupling is the size of eQVzz/h, for the isotope's tabulated quadrupole moment Q (Stone, IAEA, INDC(NDS)-0833, 2021, and for Bi arXiv:2503.19488). A site's number counts its element's sites in the structure's order. The gradients are calculated with harder PAW data than usual, which can change the gradients at elements other than Bi by about a tenth.", "Spin–orbit coupling is left out, which can move the gradients at and beside Bi. In our tests it moved some heavy elements' by next to nothing, and Bi's in Bi₂Se₃ by over half."], "caution": "Some of these results are doubtful; see the notes after them.", "structure": {"cell": {"a": 4.092, "c": 12.289}, "sites": [["Ca", "1a", 0, 0, 0], ["Pd", "1c", 0.5, 0.5, 0], ["Pd", "2e", 0, 0.5, 0.5], ["Pd", "2h", 0.5, 0.5, 0.3384], ["Pd", "4i", 0, 0.5, 0.1693], ["Bi", "2g", 0, 0, 0.3281]], "relaxed_in": "r²SCAN", "starting_structure": "a calculated one from the Alexandria database"}, "values": {"sites": {"Ca": {"Vzz_1e21_V_per_m2": 0.75, "asymmetry": 0.0, "isotope": "43Ca", "quadrupole_coupling_size_MHz": 0.739, "highest_NQR_line_MHz": 0.158}, "Pd1": {"Vzz_1e21_V_per_m2": -7.29, "asymmetry": 0.0, "isotope": "105Pd", "quadrupole_coupling_size_MHz": 116, "highest_NQR_line_MHz": 34.9}, "Pd2": {"Vzz_1e21_V_per_m2": -8.52, "asymmetry": 0.08, "isotope": "105Pd", "quadrupole_coupling_size_MHz": 136, "highest_NQR_line_MHz": 40.8}, "Pd3": {"Vzz_1e21_V_per_m2": -9.23, "asymmetry": 0.0, "isotope": "105Pd", "quadrupole_coupling_size_MHz": 147, "highest_NQR_line_MHz": 44.2}, "Pd4": {"Vzz_1e21_V_per_m2": -8.32, "asymmetry": 0.15, "isotope": "105Pd", "quadrupole_coupling_size_MHz": 133, "highest_NQR_line_MHz": 39.6}, "Bi": {"Vzz_1e21_V_per_m2": -0.42, "asymmetry": 0.0, "Vzz_axis": "along c", "isotope": "209Bi", "quadrupole_coupling_size_MHz": 4.29, "highest_NQR_line_MHz": 0.715}}}, "ground_state": {"method": "r²SCAN", "program": "our DFT code", "energy_above_hull_meV_per_atom": 13, "magnetic_order": "none"}, "notes_on_the_results": {"notes": ["At Bi, a coarser mesh of k-points changes the gradient by 15%.", "By Löwdin's projections, Bi's p orbital along the axis of Vzz holds 0.99 electrons, and the two across it 0.99 each on average. These counts move charge from anions to cations, so they compare only between sites with like neighbours, and to about 0.03 electron. In our tests an imbalance of under 0.2 electron followed the gradient poorly.", "The gradient at Pd1, Pd2, Pd3 and Pd4 is what is left of large parts that cancel. In our repeats of gradients over 0.3 × 10²¹ V/m² that passed our other checks, our DFT code's and VASP's sizes differed by over a quarter at 3 of 36 sites of Pd and 12 of 55 of Pt.", "At Ca, Pd1, Pd2, Pd3 and Pd4, a coarser mesh of k-points may change the gradient by up to a quarter, or by 0.04 × 10²¹ V/m² where it is small."]}, "run_times": {"this_property": ["Our DFT code, r²SCAN single point with electric field gradients (12 atoms, 968 k-points, 800 eV cutoff): 46 s on 16 vCPUs (AMD EPYC).", "Our DFT code, r²SCAN single point with electric field gradients (12 atoms, 432 k-points, 800 eV cutoff): 77 s on 4 vCPUs (AMD EPYC).", "Our DFT code, r²SCAN single point (12 atoms, 432 k-points): 37 s on 4 vCPUs (AMD EPYC).", "Together these used 20 vCPU-minutes."]}}